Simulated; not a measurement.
{"formula": "HoOCl", "space_group": "P4/nmm", "property": "Seebeck coefficient against doping and temperature", "of": {"carriers": "electrons"}, "method": {"name": "Boltzmann equation at a constant relaxation time, on HSE06's bands without spin–orbit coupling, as our own script fitted them to its levels and r²SCAN's", "program": "Our DFT code and BoltzTraP2 26.3.1", "known_error": "In our only tests with gaps over 1 eV in r²SCAN, on three oxides and TiCoSb, whose gaps reach 2.2 eV, it fell short of all 14 measured coefficients, typically by a third. Those tests were with spin–orbit coupling."}, "notes": ["BoltzTraP2 interpolated the bands from 195 k-points that symmetry leaves distinct, and misses further points near the edges by about 2 meV.", "Each mass is that of one parabolic band with as many electrons and the same conductivity or Seebeck coefficient.", "The values without an axis are for grains of all orientations side by side.", "While one sign of carrier conducts, the coefficient depends on how the relaxation time changes with energy, and not on its length. The second set of values has scattering in proportion to the density of states, which in doped crystals missed measurements by more, nearly always falling short, and sometimes had the wrong sign.", "Doping only moves the Fermi level in the static crystal's bands, which is crude at 10²¹ per cm³. Phonon drag and polarons are left out, and whether the crystal can be so doped or so heated isn't calculated.", "The remaining notes are on the crystal's structure and ground state.", "A real form can lie above another if it is made at high pressure or temperature. DFT can also misrank two forms, as r²SCAN puts rutile above anatase, and hcp Co above bcc.", "Ho is calculated as trivalent, with its 4f electrons held in the core, so their moment and levels are left out. Its PAW file is pslibrary's, regenerated with an added f projector that was set by agreement with VASP.", "The gap in r²SCAN is usually too narrow, but the 4f levels that are left out, above all Pr's and Tb's, can really lie inside a wide gap, and make the real one narrower still."], "caution": "Some of these results are doubtful; see the notes after them.", "values": {"net_doping_per_cm3": [1e+18, 1e+19, 1e+20, 1e+21], "seebeck_coefficient_microvolt_per_K": {"300 K": [-466, -278, -126, -44], "600 K": [-586, -390, -207, -100], "900 K": [-668, -471, -282, -152]}, "seebeck_coefficient_with_scattering_by_density_of_states_microvolt_per_K": {"300 K": [-363, -180, -78, 8], "600 K": [-497, -304, -141, -8], "900 K": [-570, -373, -190, -36]}, "seebeck_coefficient_by_axis_microvolt_per_K": {"a": {"300 K": [-459, -272, -122, -47], "600 K": [-580, -384, -203, -107], "900 K": [-666, -468, -281, -158]}, "c": {"300 K": [-483, -294, -134, -39], "600 K": [-599, -402, -216, -89], "900 K": [-672, -475, -284, -142]}}, "conductivity_over_relaxation_time_1e18_per_ohm_m_s": {"300 K": [0.048, 0.47, 4.3, 40], "600 K": [0.044, 0.44, 4.2, 38], "900 K": [0.04, 0.4, 3.9, 34]}, "conductivity_over_relaxation_time_by_axis_1e18_per_ohm_m_s": {"a": {"300 K": [0.051, 0.5, 4.4, 37], "600 K": [0.044, 0.44, 4.2, 36], "900 K": [0.04, 0.4, 3.9, 33]}, "c": {"300 K": [0.042, 0.42, 4.3, 47], "600 K": [0.043, 0.43, 4.4, 41], "900 K": [0.041, 0.41, 4.1, 36]}}, "fermi_level_above_the_conduction_band_bottom_eV": {"300 K": [-0.07, 0.0, 0.09, 0.34], "600 K": [-0.2, -0.08, 0.06, 0.31], "900 K": [-0.37, -0.19, 0.0, 0.26]}, "conductivity_mass_in_electron_masses": {"300 K": [0.58, 0.6, 0.65, 0.7], "600 K": [0.64, 0.65, 0.66, 0.74], "900 K": [0.7, 0.7, 0.71, 0.83]}, "seebeck_mass_in_electron_masses": {"300 K": [0.81, 0.85, 1.0, 1.5], "600 K": [1.0, 1.0, 1.1, 1.8], "900 K": [1.3, 1.3, 1.4, 2.1]}, "highest_power_factor_over_relaxation_time_1e10_W_per_m_K2_s": {"300 K": 7.8, "600 K": 38, "900 K": 79}, "doping_at_that_power_factor_per_cm3": {"300 K": 1e+21, "600 K": 1e+21, "900 K": 1e+21}, "seebeck_coefficient_at_that_power_factor_microvolt_per_K": {"300 K": -44, "600 K": -100, "900 K": -152}, "with_a_coefficient_of_at_least_100_microvolt_per_K": {"highest_power_factor_over_relaxation_time_1e10_W_per_m_K2_s": {"300 K": 6.9}, "doping_at_that_power_factor_per_cm3": {"300 K": 1e+20}, "seebeck_coefficient_at_that_power_factor_microvolt_per_K": {"300 K": -111}}, "gap_of_these_bands_eV": 6.58}, "structure": {"origin_choice": 2, "cell": {"a": 3.851, "c": 6.69}, "sites": [["Ho", "2c", 0.25, 0.25, 0.1661], ["O", "2a", 0.75, 0.25, 0], ["Cl", "2c", 0.25, 0.25, 0.6309]], "relaxed_in": "r²SCAN", "starting_structure": "a measured one from the Crystallography Open Database"}, "ground_state": {"method": "r²SCAN", "program": "our DFT code", "energy_above_hull_meV_per_atom": 24, "magnetic_order_without_4f_moments": "none"}, "notes_on_the_results": {"notes": ["The bands are r²SCAN's, corrected by a fit to HSE06's own levels at 80 k-points. Near the edges the fit misses a point that is left out of it by about 10 meV, on average.", "The bands have a gap of 6.58 eV, against a gap of 5.71 eV in r²SCAN. The 4f electrons of Ho are held in the core. That leaves out their moments, which would scatter the carriers, and their levels, which may lie in the gap and trap them.", "Within 0.3 eV of their bottom, the conduction bands have minima at Γ (one valley) and at Γ (one valley, 0.04 eV higher).", "These bands leave out spin–orbit coupling, which our DFT code can't give with the PAW files that we made to hold 4f in the core. It would change the coefficient wherever it splits or moves a band's edge. In VASP's r²SCAN, the bands have a gap of 5.68 eV with it, and a gap of 5.75 eV without.", "The highest power factor is sought among the dopings of 10¹⁷ to 10²¹ per cm³ that give the coefficient the carriers' own sign, and leave the Fermi level within 0.5 eV of the gap. At 300, 600 and 900 K it is still rising at one of those limits. At 300 K its coefficient is under 100 μV/K in size, so the carriers' own conduction of heat would leave a poor thermoelectric.", "The remaining notes are on the crystal's structure and ground state.", "The crystal lies 24 meV per atom above another structure of this formula, one built by analogy with a form of DyOCl, in space group R-3m."]}, "run_times": {"this_property": ["Our DFT code, r²SCAN single point with band energies, 5 runs (6 atoms, 100 k-points): from 4 s (bands at 28 k-points) to 8 s (bands at 135 k-points) on 4 vCPUs (AMD EPYC), summing to 30 s.", "Gaussian-process model of a hybrid's correction to the bands, 4 runs: 1 to 2 s each on 4 vCPUs (AMD EPYC), summing to 7 s.", "Our DFT code, HSE06 single point with band energies, 3 runs (6 atoms, 75 k-points, light settings): from 73 s (bands at 20 k-points) to 1.9 min (bands at 28 k-points) on 16 vCPUs (AMD EPYC), summing to 4.6 min.", "BoltzTraP2, band interpolation and Boltzmann transport (6 atoms, 9 bands, 195 irreducible k-points): 6 s on 4 vCPUs (AMD EPYC).", "BoltzTraP2, band interpolation and search for valleys (6 atoms, 9 bands, 195 irreducible k-points): 3 s on 4 vCPUs (AMD EPYC).", "Together these used 76 vCPU-minutes."]}}